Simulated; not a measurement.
{"formula": "FeWCl5", "space_group": "C2/c", "property": "magnetic ground state among collinear orders", "method": {"name": "r²SCAN+U+rVV10 (U = 2.5 eV on Fe and 3 eV on W)", "program": "dft", "known_error": "On oxides and halides with a U in our tests, it told rightly whether a magnet has a net moment or is an antiferromagnet in 158 of 184, missed measured ordered moments by 0.3 μB on average, and gave an order to 10 of 11 that really have none. Its competing phases and elements may have used one too. Put on one zero, their energies agreed within 0.13 meV per atom in nine of ten, but about one magnetic run in fifty ended in another state."}, "notes": ["The moments are spins alone, and a site's is that within a sphere whose radius is about 0.4 of its atom's shortest bond. That holds only a third to three quarters of a 4d or 5d ion's spin.", "A label such as Fe1 counts that element's sites, in the structure's order.", "The values with spin–orbit coupling rest on a further run, with no atom moved and the spins started along c. All the others leave it out.", "The magnetic orders were compared without spin–orbit coupling, which is strong on W, and can change which is lowest."], "caution": "Some of these results are doubtful; see the notes after them.", "structure": {"cell": {"a": 6.289, "b": 17.773, "c": 11.828, "beta": 99.97}, "sites": [["Fe", "4e", 0, 0.0437, 0.25], ["Fe", "4e", 0, 0.6577, 0.25], ["W", "4e", 0, 0.2532, 0.25], ["W", "4e", 0, 0.448, 0.25], ["Cl", "8f", 0.1182, 0.3506, 0.1265], ["Cl", "8f", 0.1392, 0.0459, 0.6305], ["Cl", "8f", 0.1229, 0.4502, 0.6324], ["Cl", "8f", 0.1225, 0.1514, 0.1319], ["Cl", "8f", 0.1388, 0.2527, 0.6312]], "relaxed_in": "r²SCAN+U+rVV10 (U = 2.5 eV on Fe and 3 eV on W)", "starting_structure": "a measured one from the Crystallography Open Database"}, "values": {"magnetic_order": "ferrimagnetic", "kind_of_order_is_decided_in_this_method": true, "net_moment_μB_per_formula_unit": 0.0, "site_moments_μB": {"Fe1": 3.57, "Fe2": -3.56, "W1": 1.89, "W2": -1.89}, "with_spin_orbit": {"sizes_of_spin_moments_μB": {"Fe": 3.56, "W": 1.86}}, "without_it_on_the_same_k_points": {"sizes_of_spin_moments_μB": {"Fe": 3.57, "W": 1.89}}, "list_of_orders": [{"order": "spins opposed in all of the W1–W2 pairs at 3.47 Å, all of the Fe1–W2 pairs at 3.58 Å, all of the Fe1–W1 pairs at 3.71 Å and all of the Fe1–Fe1 pairs at 6.12 Å", "energy_meV_per_magnetic_atom": -1.6}, {"order": "spins opposed in all of the W1–W2 pairs at 3.47 Å, all of the Fe1–W2 pairs at 3.58 Å, all of the Fe1–W1 pairs at 3.71 Å and half of the Fe1–Fe1 pairs at 6.12 Å", "energy_meV_per_magnetic_atom": -1.5}, {"order": "spins opposed in all of the W1–W2 pairs at 3.47 Å, all of the Fe1–W2 pairs at 3.58 Å, all of the Fe1–W1 pairs at 3.71 Å and none of the Fe1–Fe1 pairs at 6.12 Å", "energy_meV_per_magnetic_atom": -1.5}, {"order": "the ground state's order (spins opposed in all of the W1–W2 pairs at 3.47 Å, all of the Fe1–W2 pairs at 3.58 Å, none of the Fe1–W1 pairs at 3.71 Å and none of the Fe1–Fe1 pairs at 6.12 Å)", "energy_meV_per_magnetic_atom": -1.4}, {"order": "spins opposed in all of the W1–W2 pairs at 3.47 Å, none of the Fe1–W2 pairs at 3.58 Å, all of the Fe1–W1 pairs at 3.71 Å and none of the Fe1–Fe1 pairs at 6.12 Å", "energy_meV_per_magnetic_atom": 0}, {"order": "Fe opposed to W (spins opposed in none of the W1–W2 pairs at 3.47 Å, all of the Fe1–W2 pairs at 3.58 Å, all of the Fe1–W1 pairs at 3.71 Å and none of the Fe1–Fe1 pairs at 6.12 Å)", "energy_meV_per_magnetic_atom": 28}]}, "ground_state": {"method": "r²SCAN+U+rVV10", "program": "dft", "energy_above_hull_meV_per_atom": 13}, "notes_on_the_results": {"notes": ["By their coarse meshes of k-points, the list's energies can be several meV off.", "Its cell's b ends 6% longer than in the measured structure from which it began, which is beyond the usual error.", "Its opposed Fe and W moments are equal, as in an antiferromagnet, and it counts as ferrimagnetic only because no symmetry relates their sites. Spins are opposed in all of the W1–W2 pairs at 3.46 Å and in all of the Fe2–W1 pairs at 3.57 Å.", "No state is clearly lower than this one, of those found from 54 collinear starts. The list's distances and energies, per Fe or W atom, are from rougher runs with fewer k-points, on the structure relaxed from parallel spins. With the two compared states relaxed and with the full k-points, this state lies 1.7 meV per Fe or W atom below the state that parallel spins led to. Some spins of a parallel start turned over by themselves, so there is no relaxed parallel state to compare with. The list leaves out further states, from −1.3 up.", "The electrons with a U may settle in several states, and this is the lowest that a search found in this cell. A run that starts from free atoms' orbitals, with high parallel spins, ends instead in another insulating state. That lies 31 meV per atom above the lowest state that a search of the orbitals finds, with both on a starting guess that a learned potential had relaxed and DFT hadn't.", "The gap in r²SCAN+U+rVV10 may be too narrow, but a U on Mo or W can also open a gap in a crystal that is really a metal.", "A U works against bonds between atoms of Mo or W, and favours moments in their place: in our tests with r²SCAN, it removed the pairs of MoO₂'s measured structure, and took the real La₂Mo₂O₇ from 9 to 67 meV per atom above the hull. Here such atoms have moments and lie near enough to bond, so those moments, the structure and any gap may be false, and the crystal may seem more stable than it is."]}}